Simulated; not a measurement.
{"formula": "YRh", "space_group": "Pm-3m", "property": "the formation energy and the cohesive energy", "method": {"name": "the RPA on formation and cohesion, starting from the crystal as relaxed in r²SCAN", "program": "VASP 6.6.1", "as_run": ["VASP calculated the energy by the RPA, with exact exchange, on r²SCAN's orbitals, for the structure that r²SCAN relaxed, and moved no atom."], "by_quantity": ["formation energy, cohesive energy: RPA"], "in_general": "Exact exchange plus correlation in the random-phase approximation (RPA), on r²SCAN's orbitals, for the relaxed crystal, its elements and most free atoms, without vibrations. It takes metals and magnets. In our tests it missed 41 measured formation enthalpies by 0.05 eV per atom on average, and r²SCAN by 0.07. Twelve light insulators' cohesive energies were 0.1 to 0.4 eV per atom below the measurements in Goldzak et al. (2022). VASP gives the exchange and correlation energies. In a second check, our DFT code repeats them for the crystal and most elements, but no free atom. Our own scripts combine and extrapolate runs with several cutoffs, k-meshes, boxes and frozen cores.", "caveats": ["The error is judged from the changes with the k-mesh and from tests against a second program. The cohesive energy's error also has an allowance for the free atoms, which is largest, and partly a guess, for an open d shell. Both errors leave out the RPA's own error.", "The RPA's orbitals, r²SCAN's and not PBEsol's, were chosen here partly because they matched measured energies and volumes slightly better, in tests that may have included this crystal."]}, "notes": ["VASP calculated the energy by the RPA, with exact exchange, on r²SCAN's orbitals, for the structure that r²SCAN relaxed, and moved no atom.", "The error is judged from the changes with the k-mesh and from tests against a second program. The cohesive energy's error also has an allowance for the free atoms, which is largest, and partly a guess, for an open d shell. Both errors leave out the RPA's own error. Between two forms of one formula the elements cancel, which usually leaves an error of 0.01 to 0.025 eV per atom. The calculations went as far as 216 k-points for YRh."], "structure": {"cell": {"a": 3.416}, "sites": [["Y", "1a", 0, 0, 0], ["Rh", "1b", 0.5, 0.5, 0.5]], "relaxed_in": "r²SCAN", "starting_structure": "a measured one from the Crystallography Open Database"}, "values": {"formation_energy_by_the_RPA_in_eV_per_atom": -0.85, "cohesive_energy_by_the_RPA_in_eV_per_atom": 5.81}, "notes_on_the_results": {"notes": ["Formation energy by the RPA: −0.85 ± 0.05 eV per atom, from hcp Y (space group P6_3/mmc) and fcc Rh (space group Fm-3m), whose energies were found beforehand. Solid Y and Rh are as r²SCAN+rVV10 relaxed them.", "r²SCAN itself gives a formation energy of −0.874 eV per atom. From the RPA's forms of the elements, without the false moments that it gives metallic Y, it would give about −0.89.", "Cohesive energy by the RPA: 5.81 ± 0.19 eV per atom, from free atoms, without zero-point motion. For comparison, it gives 4.3 ± 0.3 for hcp Y and 5.7 ± 0.3 for fcc Rh, in eV per atom.", "r²SCAN itself gives a cohesive energy of 5.65 eV per atom."], "on_the_method": {"uncertainty_of_the_calculation": {"formation energy": "0.05 eV per atom", "cohesive energy": "0.19 eV per atom"}}}, "run_times": {"this_calculation": ["Choice of k-meshes: 1 s on 4 vCPUs (Intel Xeon).", "VASP, r²SCAN ground state (2 atoms, 18×18×18 k-mesh): 47 s on 16 vCPUs (Intel Xeon).", "VASP, RPA@r²SCAN total energy with its ground state (2 atoms, 4×4×4 k-mesh, 460 eV cutoff, all bands, 307 eV response cutoff): 8.9 min on 16 vCPUs (AMD EPYC).", "VASP, RPA@r²SCAN total energy at reduced cutoffs with its ground state, 3 runs (2 atoms, 380 eV cutoff, bands to 190 eV, 130 eV response cutoff): from 62 s (4×4×4 k-mesh) to 4.7 min (6×6×6 k-mesh) on 16 vCPUs (Intel Xeon), summing to 8.0 min.", "Together these used 4.7 vCPU-hours."]}}